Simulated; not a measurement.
{"formula": "C4H3NO3", "space_group": "P2_1/c", "property": "band gap", "method": {"name": "HSE06, without phonons or spin–orbit coupling, but for the values that name the coupling", "program": "dft", "known_error": "In our tests on crystals of molecules or rare-gas atoms, HSE06's gap was 2 to 4.6 eV narrower than our G₀W₀'s and 3.8 narrower than one measured band gap, though 0.3 above one edge of absorption."}, "notes": ["HSE06's band edges were sought on its k-mesh, at points where the ground state's bands lie at or near their edges, and where its own levels pointed to a narrower gap. So a place that symmetry doesn't fix is usually taken from those bands, and is only rough.", "Coordinates of k are in the reciprocal axes of the conventional cell."], "structure": {"cell": {"a": 7.416, "b": 5.567, "c": 10.374, "beta": 103.52}, "sites": [["C", "4e", 0.1538, 0.2107, 0.1417], ["C", "4e", 0.2458, 0.0159, 0.4921], ["C", "4e", 0.3348, 0.6288, 0.091], ["C", "4e", 0.3437, 0.5619, 0.2248], ["H", "4e", 0.0894, 0.1708, 0.9416], ["H", "4e", 0.2372, 0.5223, 0.8886], ["H", "4e", 0.4043, 0.7099, 0.5707], ["O", "4e", 0.0725, 0.0338, 0.168], ["O", "4e", 0.2436, 0.1477, 0.7415], ["O", "4e", 0.4234, 0.6586, 0.3264], ["N", "4e", 0.1596, 0.2211, 0.5169]], "relaxed_in": "r²SCAN+rVV10", "starting_structure": "a measured one from the Crystallography Open Database"}, "values": {"band_gap_eV": 4.2, "gap_type": "indirect", "valence_top_at": "zone-boundary point k = (0.5, 0, 0)", "conduction_bottom_at": "Γ", "least_direct_gap_eV": 4.4, "least_direct_gap_at": "near k = (0.25, 0, −0.08)", "band_gap_with_spin_orbit_eV": 4.2}, "ground_state": {"method": "r²SCAN+rVV10", "program": "dft", "energy_above_hull_meV_per_atom": 186, "band_gap_eV": 3.35, "magnetic_order": "none"}, "notes_on_the_results": {"notes": ["Spin–orbit coupling doesn't change the gap in r²SCAN on this structure, and so is taken not to change HSE06's."]}, "run_times": {"this_property": ["HSE06 single point with band energies (44 atoms, 18 k-points, bands at 7 k-points): 58 s on 16 vCPUs (Intel Xeon).", "r²SCAN single point (44 atoms, 24 k-points): 14 s on 4 vCPUs (Intel Xeon).", "r²SCAN single point (44 atoms, 96 k-points): 13 s on 16 vCPUs (Intel Xeon).", "r²SCAN single point with band energies, 3 runs (44 atoms, 24 k-points): from 7 s (bands at 10 k-points) to 12 s (bands at 30 k-points) on 16 vCPUs, summing to 27 s.", "r²SCAN+SOC single point with band energies (44 atoms, 24 k-points, with a search for the band edges over many further k-points): 28 s on 16 vCPUs (Intel Xeon).", "Together these used 35 vCPU-minutes.", "Of these, the runs added for a study of the band edges with spin–orbit coupling (methods run: r²SCAN, r²SCAN+SOC) used 19 vCPU-minutes.", "A calculation may also rest on runs that weren't added for it."]}}